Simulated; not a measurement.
{"formula": "Ta3Mo2B6", "space_group": "Cmmm", "property": "optical response and colour of a metal", "method": {"name": "r²SCAN", "program": "dft", "known_error": "In our tests on 21 metals, its reflectance near 633 nm missed the measured one by 4 percentage points in the median, but by 19 to 28 in copper, TiN and AuAl₂, and in an earlier test by 38 in VN."}, "notes": ["The spectrum is that of independent particles, without local fields or spin–orbit coupling. The free electrons' damping isn't calculated, but taken as 0.1 eV. The transitions between bands are smeared by 0.1 eV, and their lifetimes, which would smooth peaks and dips, are left out.", "A reflectance is a flat surface's at normal incidence, and the colour is that of its mirror reflection in daylight. They and ε are means over polarisations. The film is free-standing and has that mean ε, and the sunlight is AM1.5G. The sphere is far smaller than the wavelength, and a value for a range is a mean over photon energy.", "The lowest plasmon is taken as the first energy at which ε₁ rises through zero with an ε₂ under 2, or under 5 if that zero is sharp. The strongest peak of energy loss can lie far higher. Over 8 eV ε₁ often grazes zero, so the plasmon can be many eV wide, and another zero could have counted. Its energy hasn't been tested against measurement."], "structure": {"cell": {"a": 3.114, "b": 22.539, "c": 3.23}, "sites": [["Ta", "2a", 0, 0, 0], ["Ta", "4j", 0, 0.1937, 0.5], ["Mo", "4i", 0, 0.3855, 0], ["B", "4i", 0, 0.2726, 0], ["B", "4j", 0, 0.0824, 0.5], ["B", "4j", 0, 0.4601, 0.5]], "relaxed_in": "r²SCAN", "starting_structure": "a guess, made by putting other elements into another crystal's structure, and relaxing or resizing it with learned potentials"}, "values": {"unscreened_plasma_energy_of_free_electrons_eV": 5.3, "least_unscreened_plasma_energy_over_polarisations_eV": 4.48, "polarisation_of_plasmon_and_onset": "along c", "lowest_plasmon_eV": 23.86, "interband_onset_eV": null, "reflectance_percent": {"450 nm": 46, "550 nm": 55, "633 nm": 57, "650 nm": 58}, "permittivity_at_633_nm": {"ε1": -3.3, "ε2": 20}, "interband_ε2": {"0.5 eV": 83, "0.75 eV": 51, "1 eV": 41, "1.25 eV": 30, "1.5 eV": 27, "2 eV": 20, "3 eV": 16, "5 eV": 12}, "plasmonic_quality_−ε1/ε2_at_633_nm": 0.16, "colour_CIELAB": {"L*": 79, "a*": 0, "b*": 8, "C*": 8}, "sunlight_absorbed_by_an_opaque_piece_percent": 37, "daylight_through_a_10_nm_film_percent": 24, "width_of_hyperbolic_range_eV": 0.0, "absorption_of_a_small_sphere_in_water_um2_per_um3": {"400 to 700 nm": 15, "700 to 1350 nm": 4.5}, "mean_interband_ε2_from_800_to_2500_nm": 43}, "ground_state": {"method": "r²SCAN", "program": "dft", "energy_above_hull_meV_per_atom": 8, "magnetic_order": "none"}, "notes_on_the_results": {"notes": ["The free electrons' plasma energy is 5.30 eV (5.5 along a, 4.5 along b and 5.8 along c). The plasmon is given for light polarised along c, where the crystal conducts best. That polarisation's ε₁ first rises through zero at 2.02 eV, but with an ε₂ of 17 that is too damped to count as a plasmon. The lowest zero that is sharp, or has little loss, is the plasmon at 23.86 eV.", "For light polarised along c, the ε₂ of the transitions between bands is already over 1 at 0.3 eV, the lowest energy that is looked at, so no onset is given. A clear window, in which it stays under 1 just above the plasmon, is looked for only where the plasmon lies under 5 eV.", "At 633 nm, depending on the polarisation, it reflects 58% along a, 60% along b and 52% along c, a contrast of 8 points.", "The absorption of a small sphere of it in water has no strong, clear peak between 0.5 and 5 eV, but rises to 40 μm² per μm³ by 5 eV. The sphere's plasmon needs ε₁ near −3.5 and a small ε₂.", "From 5.68 eV to 7.19 eV, ε₁ is negative for one polarisation and positive for another, and that is the widest of several such stretches. But to count as hyperbolic it has to be larger in size than ε₂ in both, and no such range is 0.05 eV wide. Within that stretch it comes nearest at 6.32 eV, where ε is 1.5 + 9.3i along a, −0.53 + 11i along b and −2.3 + 9.6i along c."]}, "run_times": {"this_property": ["r²SCAN single point with independent-particle optics (11 atoms, 630 k-points, 315-point k-mesh for the optics, 109 bands, k·p interpolation between the k-points): 82 s on 4 vCPUs (AMD EPYC)."]}}